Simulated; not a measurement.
{"material": "amorphous SiO₂/largely crystalline HfO₂ with an oxide layer of 50% Ba and 50% Sc", "family": "dipole layers between amorphous silica and largely crystalline hafnia", "design": {"dopant": "Sc", "codopant": "Ba", "share": 50}, "added_cations_1e14_per_cm2": {"Ba": 3.63, "Sc": 3.63}, "method": "Learned potentials made this structure. NEP89 quenched the two films, and PET-MAD relaxed them, and then, with every mass set to 25 u, melted the middle of the stack at 5000 K, held it at 3200 K for 4.5 ps, cooled it to 1400 K in 9 ps and then to 100 K, and relaxed it. r²SCAN at 500 eV (PAW, Γ point, dipole correction) then relaxed it for up to 12 steps, towards 0.12 eV/Å. Atoms tagged 0 stayed where the potentials put them, and those tagged 2 moved as one body. The undoped stacks' and crystalline oxides' values were calculated beforehand in the DFT code, with the same PAW files. A threshold shift is the vacuum step of a blank, which is the same stack with a layer of HfO₂, less this stack's.", "check_against_measurements": "This method missed its check: for six elements, differences between mean shifts were 0.32 V off, where 0.25 was allowed and predicting no change gives 0.44. That supports a large change's direction, and not its size. The other quantities are unchecked. No measured shift was compared for Ba. Measured with Sc alone, in other stacks: −0.05 V for a whole film of its oxide, with fixed charge taken out (Adachi et al., ECS Transactions 11(4), 157, 2007).", "limits": "There is no silicon channel, gate metal or fixed charge, and the layer was put at the interface by hand. The potentials have no explicit long-range electrostatics. PET-MAD's energies favour large dipoles more than r²SCAN's do, so it probably exaggerates differences between layers. The slab's free faces can set its gap. The melt's height is fixed by an assumed volume for each oxide, which the added thickness mostly repeats.", "note": "This is one small glass. Its step scatters from glass to glass by 0.6 to 1.2 V, depending on the layer, so only the mean of many is a prediction. A state's shares are as the DFT code divides it among the atoms, and another division would give other shares.", "zero_of_the_shifts": "The blank only adds HfO₂ to HfO₂, which should shift nothing, yet its vacuum step lies 0.26 ± 0.05 V from that of the stack with no layer, for an unknown cause. So the zero of these shifts is unsure by about that much, and those from the blank were mostly more negative than the measured ones.", "threshold_shift_of_all_cells_V": {"mean": -0.88, "standard_error": 0.081, "cells": 128, "mean_from_the_stack_with_no_layer": -0.615}, "r2SCAN": {"vacuum_step_hafnia_less_silica_eV": 0.021, "slab_gap_eV": 3.905, "highest_filled_state_shares": {"Si": 0.0, "O": 0.94, "Hf": 0.04, "Ba": 0.0, "Sc": 0.01}, "lowest_empty_state_shares": {"Si": 0.15, "O": 0.66, "Hf": 0.01, "Ba": 0.11, "Sc": 0.07}, "threshold_shift_V": -1.44, "largest_force_left_eV_per_angstrom": 0.089, "dopants": {"Ba": {"effective_coordination_number": 4.81, "oxygen_bond_angstrom": 2.696, "share_of_its_oxygens_on_Si": 0.65, "share_of_its_oxygens_on_Hf": 0.53}, "Sc": {"effective_coordination_number": 5.02, "oxygen_bond_angstrom": 2.097, "share_of_its_oxygens_on_Si": 0.44, "share_of_its_oxygens_on_Hf": 0.5}}, "Si_O_Si_bridges": 41, "oxygens_on_one_Si": 14, "O_O_bonds": 0}, "structure_from_the_learned_potentials": {"cell_angstrom": [10.5, 10.5, 29.0], "elements": "Si O O Si Si Si Si O O Si Si O Si O O O O O O Si O O Si O O O O Si O Si O Si O O O O O O Si O O O Si O Si O Si Si O Si O Si Si O O Si O O O O O O O Si O Si O O O O O O O O O Hf Hf Hf O O O Hf O Hf O Hf O Hf Hf Hf O O O Hf O O Hf Hf O O Hf Hf O O O Hf O O Hf O O Hf O O O O O Hf Hf O O Hf O O Hf O O Hf Hf O O O O O O O O O O O Hf O O O Ba Sc O O Ba Sc Ba Ba O O O O Sc O O Sc O O", "tags": "000110000011010101110110011001011111011101001111100011011110010010101010121212222212222122112112112121211122111211212122112212222111211211211122111111111111111111", "positions_angstrom": [[0.76, 0.581, 5.819], [4.452, 4.374, 7.985], [8.65, 3.185, 6.708], [4.294, 4.749, 11.893], [9.724, 5.471, 10.161], [4.683, 7.5, 6.518], [5.706, 1.906, 5.912], [0.191, 9.733, 6.526], [2.17, 0.05, 5.166], [8.631, 1.666, 6.119], [6.878, 6.387, 10.636], [2.64, 5.824, 9.243], [9.533, 9.768, 7.668], [3.586, 8.807, 15.287], [4.379, 6.017, 5.906], [0.383, 5.036, 11.201], [1.183, 1.844, 6.744], [0.366, 0.925, 13.975], [8.29, 5.651, 10.975], [9.236, 3.224, 15.712], [5.341, 3.475, 5.647], [5.636, 9.819, 9.063], [7.785, 5.189, 15.567], [3.704, 10.429, 7.422], [3.813, 7.754, 7.874], [4.88, 9.74, 11.534], [10.085, 6.983, 9.617], [9.352, 4.511, 7.312], [2.787, 3.875, 6.008], [1.307, 5.036, 12.564], [4.206, 8.718, 5.528], [6.287, 8.681, 19.14], [10.169, 9.686, 9.164], [6.217, 9.915, 18.096], [9.138, 4.728, 16.492], [6.758, 8.028, 10.983], [7.197, 1.58, 5.369], [4.284, 7.677, 10.297], [3.257, 4.32, 9.106], [5.64, 5.612, 11.382], [8.646, 0.603, 7.361], [3.855, 3.897, 10.548], [1.56, 3.396, 6.956], [2.054, 3.38, 8.501], [3.097, 7.361, 9.239], [4.599, 3.937, 13.245], [0.258, 8.424, 10.061], [4.6, 0.869, 11.419], [3.368, 1.001, 12.45], [7.62, 7.162, 7.667], [9.89, 1.242, 5.126], [4.726, 0.668, 8.452], [5.451, 8.815, 10.347], [5.015, 1.053, 15.537], [8.622, 8.436, 7.664], [1.194, 2.33, 14.18], [6.905, 6.556, 9.011], [4.21, 1.267, 9.854], [5.861, 1.537, 12.153], [9.582, 4.357, 8.908], [0.354, 4.46, 6.677], [0.104, 8.853, 11.585], [4.675, 0.869, 5.192], [4.265, 4.461, 6.361], [2.669, 2.049, 14.824], [3.661, 10.243, 5.796], [1.86, 8.297, 9.684], [8.454, 5.859, 7.083], [2.875, 5.593, 12.234], [5.608, 1.663, 7.528], [8.977, 1.743, 16.255], [6.298, 7.531, 6.78], [4.685, 3.496, 18.115], [6.541, 1.639, 23.872], [7.587, 8.844, 20.103], [5.103, 1.638, 22.346], [5.82, 1.595, 18.422], [10.359, 5.133, 22.342], [6.216, 10.386, 22.059], [8.986, 5.132, 23.81], [3.69, 6.893, 21.867], [10.353, 1.637, 22.343], [1.202, 0.869, 16.752], [5.101, 8.639, 22.352], [3.688, 10.391, 21.864], [7.689, 10.386, 23.444], [8.948, 3.377, 21.859], [3.352, 6.863, 19.768], [7.691, 6.885, 23.444], [7.692, 3.382, 23.442], [2.327, 8.547, 20.269], [1.462, 5.775, 16.402], [3.73, 8.643, 23.824], [0.756, 5.17, 18.465], [4.23, 6.485, 17.837], [8.941, 6.887, 21.859], [3.016, 10.336, 19.743], [8.993, 10.397, 19.757], [1.289, 8.638, 23.871], [10.049, 5.25, 20.179], [2.439, 6.887, 23.448], [8.53, 3.274, 19.684], [6.224, 3.386, 22.051], [9.983, 1.69, 20.195], [2.254, 5.106, 19.978], [3.44, 3.449, 19.73], [0.975, 3.385, 22.051], [6.547, 5.133, 23.872], [0.9, 1.866, 18.493], [6.364, 5.324, 16.317], [4.914, 8.571, 20.035], [2.44, 3.385, 23.445], [7.548, 5.146, 19.776], [2.287, 1.806, 20.026], [0.968, 6.887, 22.058], [2.042, 3.51, 18.068], [0.966, 10.388, 22.058], [8.65, 6.878, 19.742], [2.436, 10.388, 23.448], [8.982, 8.637, 23.814], [9.791, 6.861, 18.095], [0.659, 8.634, 18.384], [3.732, 1.638, 23.82], [3.697, 3.384, 21.863], [6.003, 5.138, 18.396], [6.216, 6.888, 22.06], [1.295, 5.135, 23.871], [10.353, 8.638, 22.344], [5.108, 5.135, 22.347], [10.026, 3.378, 18.365], [7.076, 3.294, 18.216], [10.041, 8.515, 20.175], [8.938, 10.388, 21.857], [4.838, 5.189, 20.166], [4.961, 1.774, 20.203], [6.542, 8.636, 23.874], [0.562, 8.48, 16.125], [0.97, 10.438, 19.246], [1.289, 1.641, 23.873], [7.574, 1.319, 19.57], [9.987, 10.479, 15.878], [3.903, 0.823, 18.094], [3.735, 5.136, 23.816], [8.982, 1.632, 23.817], [2.436, 8.92, 12.845], [3.265, 0.24, 16.28], [6.771, 7.24, 18.475], [1.764, 6.955, 18.486], [6.559, 8.646, 15.761], [4.61, 1.956, 13.81], [3.507, 4.284, 15.929], [8.756, 0.031, 12.403], [8.599, 9.744, 14.694], [2.682, 9.195, 17.781], [9.405, 9.881, 17.803], [0.262, 3.267, 15.167], [2.827, 7.568, 16.673], [7.987, 3.754, 14.717], [1.391, 3.435, 12.957], [10.401, 6.579, 15.471], [0.743, 6.062, 13.676], [8.293, 6.599, 14.995]]}, "structure_after_r2SCAN": {"cell_angstrom": [10.5, 10.5, 29.0], "elements": "Si O O Si Si Si Si O O Si Si O Si O O O O O O Si O O Si O O O O Si O Si O Si O O O O O O Si O O O Si O Si O Si Si O Si O Si Si O O Si O O O O O O O Si O Si O O O O O O O O O Hf Hf Hf O O O Hf O Hf O Hf O Hf Hf Hf O O O Hf O O Hf Hf O O Hf Hf O O O Hf O O Hf O O Hf O O O O O Hf Hf O O Hf O O Hf O O Hf Hf O O O O O O O O O O O Hf O O O Ba Sc O O Ba Sc Ba Ba O O O O Sc O O Sc O O", "tags": "000110000011010101110110011001011111011101001111100011011110010010101010121212222212222122112112112121211122111211212122112212222111211211211122111111111111111111", "positions_angstrom": [[0.76, 0.581, 5.819], [4.452, 4.374, 7.985], [8.65, 3.185, 6.708], [4.304, 4.941, 11.786], [9.73, 5.546, 10.101], [4.683, 7.5, 6.518], [5.706, 1.906, 5.912], [0.191, 9.733, 6.526], [2.17, 0.05, 5.166], [8.631, 1.666, 6.119], [6.928, 6.48, 10.618], [2.648, 5.865, 9.206], [9.533, 9.768, 7.668], [3.633, 9.392, 14.994], [4.379, 6.017, 5.906], [0.456, 5.163, 11.052], [1.183, 1.844, 6.744], [0.435, 1.294, 13.639], [8.326, 5.724, 10.954], [9.214, 3.721, 15.302], [5.341, 3.475, 5.647], [5.645, 9.853, 9.047], [7.777, 5.694, 15.062], [3.704, 10.429, 7.422], [3.813, 7.754, 7.874], [4.97, 9.895, 11.546], [10.036, 7.055, 9.523], [9.352, 4.511, 7.312], [2.787, 3.875, 6.008], [1.389, 5.34, 12.393], [4.206, 8.718, 5.528], [6.22, 9.268, 18.682], [10.169, 9.748, 9.143], [6.072, 10.461, 17.612], [9.125, 5.262, 16.001], [6.77, 8.111, 10.948], [7.197, 1.58, 5.369], [4.244, 7.818, 10.313], [3.245, 4.353, 9.093], [5.662, 5.731, 11.28], [8.646, 0.603, 7.361], [3.861, 3.972, 10.531], [1.56, 3.396, 6.956], [2.054, 3.38, 8.501], [3.087, 7.411, 9.252], [4.645, 4.204, 13.159], [0.226, 8.465, 10.036], [4.694, 1.025, 11.402], [3.481, 1.253, 12.415], [7.62, 7.162, 7.667], [9.89, 1.242, 5.126], [4.726, 0.668, 8.452], [5.444, 8.904, 10.373], [5.15, 1.779, 15.614], [8.622, 8.436, 7.664], [1.263, 2.67, 13.969], [6.92, 6.585, 9.001], [4.244, 1.33, 9.83], [5.974, 1.724, 12.068], [9.582, 4.357, 8.908], [0.354, 4.46, 6.677], [0.005, 8.934, 11.529], [4.675, 0.869, 5.192], [4.265, 4.461, 6.361], [2.729, 2.379, 14.642], [3.661, 10.243, 5.796], [1.821, 8.326, 9.651], [8.454, 5.859, 7.083], [2.953, 5.874, 12.055], [5.608, 1.663, 7.528], [8.898, 2.243, 15.825], [6.298, 7.531, 6.78], [4.631, 4.112, 17.622], [6.514, 2.258, 23.409], [7.525, 9.449, 19.634], [5.075, 2.257, 21.883], [5.74, 2.172, 17.812], [10.331, 5.753, 21.879], [6.188, 11.006, 21.596], [8.958, 5.751, 23.347], [3.662, 7.513, 21.404], [10.326, 2.257, 21.88], [1.101, 1.367, 16.394], [5.073, 9.258, 21.889], [3.66, 11.01, 21.401], [7.661, 11.006, 22.981], [8.92, 3.997, 21.396], [3.318, 7.443, 19.343], [7.664, 7.505, 22.981], [7.664, 4.002, 22.979], [2.254, 9.116, 19.888], [1.419, 6.332, 16.041], [3.702, 9.262, 23.361], [0.755, 5.735, 18.069], [4.178, 7.057, 17.372], [8.914, 7.507, 21.397], [2.868, 10.923, 19.406], [8.932, 10.982, 19.304], [1.262, 9.258, 23.408], [10.031, 5.907, 19.726], [2.411, 7.507, 22.986], [8.435, 3.827, 19.2], [6.197, 4.005, 21.588], [9.893, 2.298, 19.737], [2.249, 5.676, 19.535], [3.439, 3.974, 19.285], [0.947, 4.005, 21.588], [6.519, 5.753, 23.409], [0.834, 2.457, 18.102], [6.37, 5.918, 15.82], [4.871, 9.133, 19.599], [2.413, 4.005, 22.982], [7.525, 5.724, 19.281], [2.173, 2.412, 19.673], [0.94, 7.507, 21.595], [1.995, 4.057, 17.65], [0.938, 11.008, 21.595], [8.613, 7.463, 19.272], [2.409, 11.008, 22.985], [8.954, 9.257, 23.352], [9.738, 7.438, 17.584], [0.597, 9.212, 17.962], [3.704, 2.258, 23.357], [3.669, 4.004, 21.4], [5.965, 5.717, 17.924], [6.189, 7.508, 21.598], [1.267, 5.754, 23.408], [10.325, 9.258, 21.881], [5.08, 5.754, 21.884], [9.961, 3.976, 17.917], [7.027, 3.892, 17.697], [9.983, 9.083, 19.715], [8.91, 11.008, 21.394], [4.821, 5.793, 19.697], [4.968, 2.459, 19.723], [6.514, 9.256, 23.411], [0.574, 9.026, 15.657], [0.839, 11.022, 18.855], [1.261, 2.26, 23.41], [7.528, 1.877, 18.97], [9.902, 10.967, 15.492], [3.731, 1.466, 17.808], [3.707, 5.756, 23.353], [8.954, 2.252, 23.354], [2.252, 9.417, 12.803], [3.193, 0.76, 16.059], [6.719, 7.834, 18.003], [1.713, 7.549, 18.086], [6.505, 8.996, 15.377], [4.747, 2.297, 13.746], [3.398, 4.828, 15.528], [8.737, 0.396, 12.03], [8.536, 10.204, 14.307], [2.615, 9.767, 17.421], [9.319, 10.364, 17.359], [0.275, 3.667, 14.84], [2.773, 8.112, 16.306], [7.984, 4.233, 14.263], [1.607, 3.766, 12.789], [10.338, 7.114, 15.142], [0.789, 6.422, 13.403], [8.305, 7.08, 14.444]]}, "run_times": ["melt and quench of 2 cells with the learned potential PET-MAD, 64 runs (162 atoms): 1,989 to 7,762 s each on 4 vCPUs (AMD EPYC, Intel Xeon).", "r²SCAN relaxation, 128 runs (162 atoms): 109 to 644 s each on 16 vCPUs (AMD EPYC, Intel Xeon).", "HSE06 single point, 4 runs (162 atoms): 524 to 730 s each on 16 vCPUs (AMD EPYC)."]}